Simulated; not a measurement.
{"formula": "MgV3O7", "space_group": "Pnma", "property": "surface energy and band edges", "of": {"face": "(1 1 0)", "termination": "O, with V at 0.68 Å and 2 O at 1.10 Å beneath it as cut"}, "method": {"name": "r²SCAN+U (U = 1 eV on V) on a slab, with HSE06 for the band edges that are marked so", "program": "dft", "known_error": "Magnets with a gap are untested, and on ten faces of other crystals ionisation energies were on average 0.8 eV too low in r²SCAN and 0.4 eV off in HSE06, and up to 1.7 and 1.1 too low. No slab in those tests had a U."}, "notes": ["The slab was started in the crystal's magnetic order, and no other was tried at the face.", "The band edges are the crystal's own, and leave out the face's states in the gap.", "The moments are sizes, for each element's outermost atoms, however deep those lie. Each is within a sphere whose radius is about 0.4 of its atom's shortest bond, so a change in that bond at the face changes the value by that alone.", "The cut isn't flat, but goes round some atoms.", "The cut breaks 8.1 Mg–O (2.05 to 2.49 Å) and 5.4 V–O (1.93 to 1.98 Å) bonds per nm², for the two new faces together.", "The slab is bare and stoichiometric. A learned potential (PET-OMat) chose its cut and starting positions, from which r²SCAN+U relaxed it, with its middle held. A reconstruction may have been missed.", "The remaining notes are on the crystal's structure and ground state.", "r²SCAN+U can choose the wrong magnetic order, or give one to a crystal that really has none.", "A U can give moments to a compound with one d electron that really has none, as it does the metal SrVO₃, and VO₂, whose ions really pair."], "caution": "Some of these results are doubtful; see the notes after them.", "structure": {"cell": {"a": 9.985, "b": 10.062, "c": 5.241}, "sites": [["Mg", "4c", 0.0822, 0.25, 0.1583], ["V", "4c", 0.2869, 0.25, 0.7026], ["V", "8d", 0.1813, 0.5265, 0.7124], ["O", "4c", 0.4492, 0.25, 0.68], ["O", "8d", 0.0329, 0.5923, 0.7267], ["O", "8d", 0.2144, 0.121, 0.9522], ["O", "8d", 0.2158, 0.1188, 0.4698]], "relaxed_in": "r²SCAN+U (U = 1 eV on V)", "starting_structure": "a calculated one from the Alexandria database", "slab": {"atoms": 132, "thickness_A": 21.3, "surface_cell": {"a": 5.24, "b": 14.18, "gamma": 90.0}}}, "values": {"surface_energy_J_per_m2": 0.96, "ionisation_energy_eV": 6.24, "electron_affinity_eV": 4.01, "ionisation_energy_hse06_eV": 7.22, "electron_affinity_hse06_eV": 3.39, "gap_at_face_eV": 1.08, "filled_surface_states_above_valence_top_eV": 0.58, "empty_surface_states_below_conduction_bottom_eV": 0.56, "tensile_surface_stress_averaged_over_directions_N_per_m": 1.0, "outer_atoms_move_out_from_slab_middle_A": {"O": -0.07}, "moment_within_spheres_of_topmost_atoms_μB": {"V": 1.22}, "their_moment_within_spheres_in_the_crystal_μB": {"V": 0.7}}, "ground_state": {"method": "r²SCAN+U", "program": "dft", "energy_above_hull_meV_per_atom": 30, "magnetic_order": "antiferromagnetic", "kind_of_order_is_decided_in_this_method": false}, "notes_on_the_results": {"notes": ["In HSE06 the crystal and the slab may have their open shells in different states, so its band edges are less sure.", "In the slab's middle, the orbitals that have a U started from the crystal's own filling. Near its faces they went on from a thinner slab's, which had started from that too. The free atoms were slightly shaken. Some or all of the outer V ions ended in another filling than the crystal's. The outer ions' other fillings weren't searched, and one may lie lower.", "The remaining notes are on the crystal's structure and ground state.", "The magnetic order is undecided, since the lowest states are too close to rank with confidence."]}, "run_times": {"this_property": ["The learned potential PET-OMat, first guess at the structure, which DFT may not use (44 atoms): 12 s on 4 vCPUs (AMD EPYC).", "The learned potential PET-OMat, screening and relaxations of candidate slabs, 5 runs: from 12 s (at most 96 atoms) to 19 min (at most 200 atoms, 9 faces) on 16 vCPUs, summing to 39 min.", "r²SCAN+U relaxation in a fixed cell, 9 runs (spin-polarised): from 62 s (44 atoms, 24 k-points, 6 steps) to 16 min (220 atoms, 4 k-points, cell with vacuum, 7 steps) on 16 vCPUs (AMD EPYC), summing to 48 min.", "r²SCAN+U single point, 11 runs (spin-polarised): from 22 s (44 atoms, 24 k-points) to 5.7 min (220 atoms, 4 k-points, cell with vacuum) on 16 vCPUs (AMD EPYC), summing to 20 min.", "r²SCAN+U single point with band energies, 4 runs (spin-polarised): from 26 s (44 atoms, 16 k-points, bands at 1 k-point) to 19 min (220 atoms, 4 k-points, bands at 14 k-points, cell with vacuum) on 16 vCPUs (AMD EPYC), summing to 35 min.", "HSE06 single point with band energies (44 atoms, 16 k-points, bands at 4 k-points, spin-polarised): 1.8 min on 32 vCPUs (AMD EPYC).", "HSE06 single point, 2 runs (88 atoms, spin-polarised, cell with vacuum): 45 min (3 k-points) and 91 min (6 k-points) on 32 vCPUs (AMD EPYC).", "Together these used 112 vCPU-hours.", "These runs were for 3 cuts of its faces together."]}}